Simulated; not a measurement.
{"formula": "Na3Pu3SnSe8", "space_group": "R-3m", "property": "relaxed structure and formation energy", "method": {"name": "r²SCAN+rVV10", "program": "dft", "known_error": "On compounds of Pa to Cm in our tests, with or without rVV10, it missed over 50 measured formation enthalpies by 0.07 to 0.08 eV per atom and 147 volumes by 2.2% on average."}, "notes": ["A learned potential took the relaxation's first steps, and DFT finished it. No distortion of lower symmetry was looked for, except any that an order of spins or orbitals brings, so the crystal may be unstable against one.", "The values with spin–orbit coupling rest on a further run, with no atom moved and the spins started along c. All the others leave it out. With Pa to Cm we haven't tested the coupling's effect on the formation energy against measurement, and it can differ much between functionals and between programs.", "The hull is built from a list of measured and predicted phases of these elements, in the same method. Most of those were relaxed by a learned potential and then loosely by DFT, which in a few left the potential's cell as it was.", "In our tests the cohesive energies of Th to Cm missed by up to 1 eV per atom.", "The density takes Pu's mass number as 244.", "The states at the Fermi level are averaged over about 0.1 eV.", "A label such as Se1 counts that element's sites, in the structure's order.", "The formation energy is relative to bcc Na, distorted δ-Pu (not its usual form, antiferromagnetic in r²SCAN+rVV10, unlike the real metal), grey Sn and trigonal Se.", "Our list of phases has no other structure of this formula, so none was compared.", "A partly filled 5f shell has several states in r²SCAN, and a calculation can end in one that is up to 0.1 eV per atom above the lowest, with another gap and another ranking of the magnetic orders.", "The moments on plutonium are the spins alone, without the orbital moment, which opposes the spin and is usually as large or larger. The real moments on plutonium, and their order, may be quite different, or they may vanish. With five 5f electrons plutonium's real moment is about 1 μB at most, and with six it is zero, so a larger spin here doesn't mean a larger real moment.", "Plutonium has no stable isotope, so this crystal is radioactive.", "r²SCAN puts the filled 5f levels of plutonium too high and the empty ones too low, which can close a gap, and then makes its magnetic order unreliable.", "r²SCAN+rVV10 can give a metal moments that are too large, or that the real one lacks, and can choose the wrong order."], "caution": "Some of these results are doubtful; see the notes after them.", "values": {"formation_energy_eV_per_atom": -1.475, "energy_above_hull_meV_per_atom": 25, "cohesive_energy_eV_per_atom": 4.11, "band_gap_eV": 0.0, "states_at_fermi_level_per_eV_per_atom": 0.43, "unenhanced_sommerfeld_coefficient_mJ_per_K2_per_mol_of_atoms": 1.0, "density_g_per_cm3": 6.27, "volume_Å3_per_atom": 27.39, "magnetic_order": "ferromagnetic", "kind_of_order_is_decided_in_this_method": false, "net_moment_μB_per_formula_unit": 14.75, "formation_energy_with_spin_orbit_eV_per_atom": -1.463, "band_gap_with_spin_orbit_eV": 0.0, "states_at_fermi_level_with_spin_orbit_per_eV_per_atom": 0.54, "dimensions_of_bonding": 3, "is_polar": false, "nearest_neighbours_Å": {"Sn–Se": 2.77, "Pu–Se": 2.9, "Na–Se": 3.0}, "neighbours": {"Na": "6 Se at 3.00 Å [NaSe₆ octahedron, angles 83 to 97°]", "Pu": "6 Se (2 at 2.90 and 4 at 2.91 Å) [PuSe₆ octahedron, angles 83 to 97°]", "Sn": "6 Se at 2.77 Å [SnSe₆ octahedron]", "Se1": "3 Pu at 2.90 Å and 3 Na at 3.00 Å", "Se2": "1 Sn at 2.77 Å, 2 Pu at 2.91 Å and 2 Na at 3.00 Å"}, "lowest_mixture_of_other_formulas": [{"formula": "NaPuSe2", "space_group": "R-3m", "share_of_atoms": 0.8, "formation_energy_eV_per_atom": -1.763, "structure_is_by_analogy": true}, {"formula": "SnSe2", "space_group": "P-3m1", "share_of_atoms": 0.2, "formation_energy_eV_per_atom": -0.443, "structure_is_from": "the Materials Project"}], "energy_above_that_mixture_meV_per_atom": 25}, "structure": {"cell": {"a": 8.333, "c": 20.493}, "sites": [["Na", "9d", 0.5, 0, 0.5], ["Pu", "9e", 0.5, 0, 0], ["Sn", "3a", 0, 0, 0], ["Se", "6c", 0, 0, 0.2541], ["Se", "18h", 0.1593, 0.8407, 0.0758]], "relaxed_in": "r²SCAN+rVV10", "before_relaxation": {"source": "a calculated one from the Alexandria database", "space_group": "R-3m", "cell": {"a": 8.365, "c": 20.781}, "sites": [["Na", "9d", 0.5, 0, 0.5], ["Pu", "9e", 0.5, 0, 0], ["Sn", "3a", 0, 0, 0], ["Se", "6c", 0, 0, 0.2568], ["Se", "18h", 0.1666, 0.8334, 0.0748]]}}, "notes_on_the_results": {"notes": ["Through its 6 Se, Na shares edges with 4 Na, 4 Pu and 2 Sn, and corners with 6 Pu. Through its 6 Se, Pu shares edges with 4 Na, 4 Pu and 2 Sn, and corners with 6 Na. Through its 6 Se, Sn shares edges with 6 Na and 6 Pu.", "The magnetic order is undecided, since the lowest states are too close to rank with confidence."]}, "run_times": {"relaxation_and_ground_state": ["The learned potential PET-OMat, first guess at the structure, which DFT may not use (15 atoms): 12 s on 4 vCPUs (AMD EPYC).", "r²SCAN+rVV10 single point (15 atoms, 3×3×3 k-mesh, spin-polarised): 2.6 min on 4 vCPUs (Intel Xeon).", "r²SCAN+rVV10 single point, 11 runs (spin-polarised): from 34 s (15 atoms, 128 k-points, light settings) to 34 min (30 atoms, 64 k-points, light settings) on 16 vCPUs (Intel Xeon), summing to 88 min.", "r²SCAN+rVV10 relaxation (15 atoms, 98 k-points, spin-polarised, 7 steps): 4.2 min on 16 vCPUs (Intel Xeon).", "r²SCAN+rVV10 single point with band energies, 2 runs (15 atoms, 6×6×6 k-mesh, spin-polarised): 1.9 min (bands at 40 k-points) and 2.9 min (bands at 65 k-points) on 16 vCPUs (Intel Xeon).", "r²SCAN+rVV10 single point with density of states (15 atoms, 4×4×4 k-mesh, 8×8×8 k-mesh for the density of states, spin-polarised): 60 s on 16 vCPUs (Intel Xeon).", "r²SCAN+rVV10+SOC single point with density of states (15 atoms, 4×4×4 k-mesh, 8×8×8 k-mesh for the density of states): 9.8 min on 16 vCPUs (Intel Xeon).", "Together these used 29 vCPU-hours."]}}